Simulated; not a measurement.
{"subject": "Diffusion of one Na adatom on bare WC(0001), ending in W", "series": ["Adatoms on bare WC(0001), ending in W, in which the adatom changes", "Na adatoms on bare faces of compounds and semiconductors, in which the substrate changes"], "substrate": "The cell has W₄₈C₃₆ and one adatom, in 10.07 × 10.07 Å at 120°, and is 24.0 Å high. The slab was cut from the bulk crystal, with 7 atomic layers, and W outermost on both sides. The lowest 3 are held at the bulk's places. Its lattice constants are r²SCAN+rVV10's. The clean slab was relaxed in each semilocal method, also from one random shake, which found nothing lower by over 0.02 eV.", "method": {"r²SCAN+rVV10": "Plane-wave PAW in the DFT code, with a cutoff of 450 eV (the middle of a smooth one), 3 × 3 k-points centred on Γ, Gaussian smearing of 0.15 eV extrapolated to zero, and a dipole correction. Sites and saddles were run without spin, unless a test of each found a lower magnetic state. Each site and saddle is converged to 0.03 eV/Å on DFT's own forces, and each saddle's DFT curvature along its path is negative or nearly zero, unless a doubt says otherwise. Forces had an SCF tolerance of 1e-6 eV an atom, which is looser than the default. Each energy had the default, and the program's search for lower electronic states.", "rev-vdW-DF2": "Converged in the same way in the same cell, with a cutoff of 420 eV. Its points began at r²SCAN+rVV10's, and it had no search of its own for other sites or paths.", "RPBE": "Converged in the same way in the same cell, with a cutoff of 420 eV. Its points began at r²SCAN+rVV10's, and it had no search of its own for other sites or paths.", "search": "The learned potential PET-MAD-S v1.6.0, corrected to this case's 70 r²SCAN+rVV10 points, proposed the structures. From 6 unlike places it found 2 sites and traced 2 paths between sites. Exchange with the surface's atoms isn't covered. Every energy here is DFT's, but which sites a saddle joins, and the stability of each point in other directions, rest on that corrected potential.", "left_out": "The energies have no zero-point or thermal part, and no spin–orbit coupling. The cell is neutral, and the surface has no defects but those named."}, "known_errors": ["Against 87 measured barriers on flat faces, mostly of metals, r²SCAN+rVV10's median error is 26% (0.08 eV), more often too high than too low, which misses our mark of 20%. Between cases that share an adatom or a substrate and differ by over 0.1 eV, it has the right order in 169 of 186 pairs, with a mean error of 47% of the mean difference. The measurements have errors too, and those of different laboratories sometimes differ severalfold. Only 9 of them aren't on metals (Ge(001), Si(001), TiO2(110), graphene), and there the median error is 31% (0.09 eV), or 26% in PBEsol.", "Against 26 measured adsorption energies of metal atoms, nearly all on metals, r²SCAN+rVV10's median error is 26% (0.53 eV; always guessing the measured median gives 15%), and it binds too strongly in 21. That misses our mark of 10%.", "A harder search from other starts, begun on another potential, was made for 19 random cases of this sort (4 slower ones, on the less symmetric faces above all, had not ended, and may do worse). It changed 1 of 18 barriers by over 0.03 eV (+0.12 eV), and 3 more had a value in only one of the searches. Rearranged structures are only met by chance, and it met one over 0.1 eV below the usual search's lowest in 4 of those cases. In one its lowest site was 0.1 eV (3%) lower.", "Thicker or wider slabs of this sort weren't tried with an adatom."], "meanings": "An adsorption energy is from the clean slab and the free atom, and is negative where the atom binds. A barrier for hopping is the highest saddle on the lowest route that was found from the adatom's lowest site to a copy of it, less that site's energy. A structure counts as rearranged, and not as a site, if an atom of the slab has left its place, or if the adatom lies over 2 Å below where it would touch the slab from above (by covalent radii).", "energies_eV": {"barrier for hopping, in the easiest direction": {"r²SCAN+rVV10": 0.025, "rev-vdW-DF2": 0.025, "RPBE": 0.023}, "adsorption energy": {"r²SCAN+rVV10": -2.403, "rev-vdW-DF2": -2.08, "RPBE": -1.901}}, "agreement_between_methods": ["The barrier for hopping spans 0.002 eV among these 3 methods, or 8% of their mean size.", "The adsorption energy spans 0.502 eV among these 3 methods, or 24% of their mean size.", "They agree on the sign of each energy that more than one of them gives."], "rates_per_second": {"about": "At 25, 100, 250 and 400 °C, for crossing one copy of that saddle from the site that its barrier counts from, by transition-state theory with no tunnelling or recrossing. Every method takes r²SCAN+rVV10's prefactors, which treat the adatom alone, on a held slab, as a quantum harmonic oscillator. The prefactors haven't been checked against measurements, and an error of 0.1 eV in a barrier changes a rate 49-fold at 25 °C and 5.6-fold at 400 °C.", "hopping, in the easiest direction": {"prefactor": "1.3e12, 1.3e12, 1.3e12, 1.3e12 (from vibrations of 1.4, 1.4 and 5.3 THz at the site, and 1.5 and 5.3 THz across the saddle)", "note": "The barrier is under 3 kT from 25 °C in r²SCAN+rVV10, rev-vdW-DF2 and RPBE. The motion is then no longer by separate hops, and the rate is only a scale.", "r²SCAN+rVV10": "4.8e11, 5.8e11, 7.3e11, 8.2e11", "rev-vdW-DF2": "4.8e11, 5.8e11, 7.3e11, 8.2e11", "RPBE": "5.2e11, 6.2e11, 7.6e11, 8.5e11", "fastest_over_slowest": "1.1, 1.1, 1, 1"}}, "routes_in_r²SCAN+rVV10": {"barrier for hopping, in the easiest direction": "Routes of this height span the whole plane. On the corrected potential one of them has 3 moves, of 1.4, 1.4 and 0.4 Å, and advances by (2.5, -1.4) Å."}, "sites_and_saddles_in_r²SCAN+rVV10": {"lowest site": {"nearest_neighbours_A": "3 W at 3.23", "height_over_the_clean_slab's_outermost_atom_A": 2.74, "most_displaced_atom_of_the_slab": "W, by 0.01 Å", "adatom's_Bader_charge_e": 0.83, "adatom's_Hirshfeld_moment_muB": 0.0, "change_in_the_work_function_eV": -1.87, "atoms_around_the_adatom_A": "Na 0.00 0.00 0.00; W -0.84 -1.46 -2.75; W 1.69 0.00 -2.75; W -0.84 1.46 -2.75; W 1.68 -2.91 -2.74; W -3.36 0.00 -2.74; W 1.68 2.91 -2.74"}, "saddle of the hop": {"energy_over_the_lowest_site_eV": 0.025, "nearest_neighbours_A": "2 W at 3.15, 1 W at 3.55", "height_over_the_clean_slab's_outermost_atom_A": 2.76, "most_displaced_atom_of_the_slab": "W, by 0.02 Å", "adatom's_Bader_charge_e": 0.83, "adatom's_Hirshfeld_moment_muB": 0.0, "change_in_the_work_function_eV": -1.9, "adatom's_rough_share_of_the_motion_along_the_path": 1.0, "atoms_around_the_adatom_A": "Na 0.00 0.00 0.00; W 1.12 -0.98 -2.78; W -1.41 0.48 -2.78; W 1.12 1.94 -2.76; W -1.40 -2.42 -2.76; C 0.28 0.48 -4.12"}, "other site 1": {"energy_over_the_lowest_site_eV": 0.022, "nearest_neighbours_A": "1 W at 3.24, 2 W at 3.25", "height_over_the_clean_slab's_outermost_atom_A": 2.76, "most_displaced_atom_of_the_slab": "W, by 0.01 Å", "adatom's_Bader_charge_e": 0.83, "adatom's_Hirshfeld_moment_muB": 0.0, "change_in_the_work_function_eV": -1.9, "atoms_around_the_adatom_A": "Na 0.00 0.00 0.00; W 0.84 1.45 -2.77; W -1.69 -0.01 -2.77; W 0.84 -1.47 -2.77; C 0.00 -0.01 -4.11; W -1.68 2.89 -2.76; W 3.35 -0.01 -2.76; W -1.68 -2.91 -2.76"}}, "clean_surface": {"work_function_eV": {"r²SCAN+rVV10": 5.18, "rev-vdW-DF2": 5.11, "RPBE": 4.81}, "top_layer's_d_band_centre_from_the_Fermi_level_eV": {"r²SCAN+rVV10": {"W": 0.45}}}, "free_atom": {"moment_muB": {"r²SCAN+rVV10": 1.0, "rev-vdW-DF2": 1.0, "RPBE": 1.0}}, "run_times": ["r²SCAN+rVV10 relaxation of a clean slab (84 atoms): 477 s on 16 vCPUs (Intel Xeon).", "search for sites and paths on the learned potential PET-MAD-S v1.6.0 (85 atoms): 59 s on 8 vCPUs (Intel Xeon).", "r²SCAN+rVV10 single points that steer the search in the DFT code (85 atoms): 16 s on one H100.", "search for sites and paths on the learned potential PET-MAD-S v1.6.0, corrected to the DFT points so far, 5 runs (85 atoms): 97 to 182 s each on 8 vCPUs (AMD EPYC, Intel Xeon).", "r²SCAN+rVV10 points that settle a minimum, and its search for lower states, in the DFT code, 2 runs (85 atoms): 51 to 82 s each on one H100.", "r²SCAN+rVV10 points that settle a saddle, and its search for lower states, in the DFT code, 6 runs (85 atoms): 61 to 161 s each on one H100.", "r²SCAN+rVV10 single point of a clean slab, with the search for lower states, in the DFT code (84 atoms): 567 s on 16 vCPUs (AMD EPYC).", "r²SCAN+rVV10 states of a free atom in the DFT code (1 atoms): 26 s on 8 vCPUs (AMD EPYC).", "r²SCAN+rVV10 single points for the adatom's vibrations in the DFT code, 2 runs (85 atoms): 18 to 21 s each on one H100.", "rev-vdW-DF2 relaxation of a clean slab, 2 runs (84 atoms): 36 to 369 s each on 16 vCPUs (AMD EPYC).", "rev-vdW-DF2 single point of a clean slab, with the search for lower states, in the DFT code (84 atoms): 295 s on 16 vCPUs (AMD EPYC).", "rev-vdW-DF2 states of a free atom in the DFT code (1 atoms): 87 s on 8 vCPUs (Intel Xeon).", "rev-vdW-DF2 points that settle a minimum, and its search for lower states, in the DFT code, 2 runs (85 atoms): 27 to 44 s each on one H100.", "rev-vdW-DF2 points that settle a saddle, and its search for lower states, in the DFT code (85 atoms): 98 s on one H100.", "RPBE relaxation of a clean slab, 2 runs (84 atoms): 22 to 275 s each on 16 vCPUs (AMD EPYC).", "RPBE single point of a clean slab, with the search for lower states, in the DFT code (84 atoms): 259 s on 16 vCPUs (AMD EPYC).", "RPBE states of a free atom in the DFT code (1 atoms): 10 s on 8 vCPUs (AMD EPYC).", "RPBE points that settle a minimum, and its search for lower states, in the DFT code, 2 runs (85 atoms): 30 to 69 s each on one H100.", "RPBE points that settle a saddle, and its search for lower states, in the DFT code (85 atoms): 98 s on one H100."]}